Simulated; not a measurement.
{"formula": "ScZrGe4", "space_group": "Amm2", "property": "plasma frequency and Fermi velocity", "method": {"name": "r²SCAN", "program": "The DFT code and BoltzTraP2 26.3.1", "known_error": "In our tests on 28 metals, its plasma frequencies missed the measured ones by 13% in the median and were mostly too high, most of all in the magnets Fe and FeSn, at 1.7 and 2.6 times the measured."}, "notes": ["BoltzTraP2 interpolated the bands from 791 irreducible k-points. The sums over the Fermi surface are at 300 K, without spin–orbit coupling. The plasma frequency is Drude's, unscreened. All electrons are taken to have one mean free path λ, which isn't calculated. Correlations that make electrons heavier are left out."], "structure": {"cell": {"a": 3.767, "b": 3.827, "c": 15.238}, "sites": [["Sc", "2a", 0, 0, 0], ["Zr", "2b", 0.5, 0, 0.2108], ["Ge", "2a", 0, 0, 0.3558], ["Ge", "2a", 0, 0, 0.6603], ["Ge", "2b", 0.5, 0, 0.5484], ["Ge", "2b", 0.5, 0, 0.854]], "relaxed_in": "r²SCAN", "starting_structure": "a calculated one, made by putting other elements into a structure from the Materials Project or the Crystallography Open Database and relaxing it with the learned potential PET-OMat"}, "values": {"plasma_frequency_eV": 4.21, "rms_fermi_velocity_1e5_m_per_s": 6.83, "resistivity_times_mean_free_path_1e-16_ohm_m2": 20.4, "lowest_plasma_frequency_eV": 2.72, "highest_plasma_frequency_eV": 4.99, "resistivity_times_mean_free_path_along_best_axis_1e-16_ohm_m2": 15.4, "resistivity_times_mean_free_path_along_worst_axis_1e-16_ohm_m2": 40.8}, "ground_state": {"method": "r²SCAN", "program": "dft", "energy_above_hull_meV_per_atom": 0, "magnetic_order": "none"}, "notes_on_the_results": {"notes": ["The plasma frequency is 4.99 eV along b, 4.58 along a and 2.72 along c, with a root mean square of 4.21. On their own k-mesh, these sums have 0.27 states per eV and atom at the Fermi level.", "The resistivity times λ is 15.4 × 10⁻¹⁶ Ω m² along b, 17.5 along a and 40.8 along c, with a harmonic mean of 20.4."]}, "run_times": {"this_property": ["r²SCAN single point with band energies (6 atoms, 432 k-points, bands at 128 k-points): 20 s on 4 vCPUs (AMD EPYC).", "r²SCAN single point with band energies, 4 runs (6 atoms, 432 k-points): from 13 s (bands at 290 k-points) to 21 s (bands at 791 k-points) on 16 vCPUs (AMD EPYC), summing to 61 s.", "BoltzTraP2, band interpolation and Boltzmann transport, 3 runs (6 atoms, 4 bands): from 5 s (128 irreducible k-points) to 8 s (791 irreducible k-points) on 4 vCPUs (AMD EPYC), summing to 18 s.", "Together these used 19 vCPU-minutes."]}}